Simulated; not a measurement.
{"formula": "CaAl2SiO6", "space_group": "Cc", "property": "doping limits", "method": {"name": "r²SCAN supercells of the charged native defects, at one k-point, corrected for their size, and set against HSE06's band edges", "program": "VASP 6.6.1, with our DFT code for the band edges and the permittivity, and pydefect 0.10.1 for the correction", "known_error": "Where two crystals' limits differed by 0.75 eV or more, the one with the lower value had reached the higher measured carrier density in 26 of 26 p-type pairs, mostly against three oxides, and 36 of 47 n-type ones, and in wide gaps the limits can be too hopeful by 0.7 eV or more."}, "notes": ["The limits are from vacancies of Ca, Al, Si and O; interstitial Ca, Al, Si and O; the antisites O on Ca, O on Al, O on Si, Ca on O, Al on O, Al on Ca, Si on O, Si on Ca, Si on Al, Ca on Al and Al on Si. Of the sites of O, only three were calculated. Net charges are in brackets, with any spin. With its electrons paired, each is taken at its usual charges, or, if it has none, at growing charges of both signs, up to one that is too great for it, and beyond 4 only as far as its ions' full charges lead. Unpaired electrons are tried where one of those states has a level for them. A listed state needn't be the defect's stable one anywhere in the gap, and at a high charge may include carriers that the host traps beside it. The supercell has 80 atoms, and its images lie 9.6 Å apart. There, at one mean-value k-point, away from Γ, VASP relaxed 176 defect structures with PBEsol, and then, with r²SCAN, each defect's best at each charge that it held. A relaxation stops, often at its first step in the second functional, once it is predicted to gain under 4 meV more in the first or 8 meV in the second, and that gain is counted. One that runs out of steps may have up to 50 meV left. The size correction (after Kumagai and Oba) uses a static permittivity of 8.5 to 9.5 by axis.", "A limit is the Fermi level at which the first of these native defects costs nothing, and says nothing of whether a dopant dissolves or is shallow.", "The remaining notes are on the crystal's structure and ground state.", "The gap in r²SCAN is typically 20 to 30% too narrow, by our tests."], "caution": "Some of these results are doubtful; see the notes after them.", "values": {"host_band_gap_eV": 6.64, "p_type_limit_above_valence_band_eV": 2.24, "n_type_limit_below_conduction_band_eV": 2.21, "growth_for_these_limits": "the best for each doping"}, "structure": {"cell": {"a": 9.631, "b": 8.631, "c": 5.268, "beta": 105.91}, "sites": [["Ca", "4a", 0, 0.1866, 0], ["Al", "4a", 0.0081, 0.4107, 0.5208], ["Al", "4a", 0.2972, 0.402, 0.9695], ["Si", "4a", 0.2223, 0.0963, 0.5418], ["O", "4a", 0.1065, 0.4266, 0.8833], ["O", "4a", 0.1402, 0.2576, 0.4626], ["O", "4a", 0.1626, 0.0111, 0.7714], ["O", "4a", 0.3737, 0.4742, 0.7329], ["O", "4a", 0.3719, 0.2226, 0.0802], ["O", "4a", 0.3973, 0.0898, 0.634]], "relaxed_in": "r²SCAN", "starting_structure": "a calculated one from the Materials Project"}, "ground_state": {"method": "r²SCAN", "program": "our DFT code", "energy_above_hull_meV_per_atom": 56, "magnetic_order": "none"}, "notes_on_the_results": {"notes": ["Aligned by the mean electrostatic potential, HSE06's valence-band top lies 0.85 eV below r²SCAN's, and its conduction-band bottom 0.18 eV above r²SCAN's, whose gap is 5.62 eV with the supercell's settings. The chemical potentials are bounded by the crystal's competing phases, calculated in our DFT code with r²SCAN at 0 K, and by O₂ at 1000 K and 1 bar, with free energies from CODATA and the NIST-JANAF tables. Any lower form of its own formula is ignored. These energies put the crystal 56 meV per atom above its competing phases of other formulas, so it is taken as level with them, which narrows the chemical potentials' range or fixes them. No growth is in equilibrium with so unstable a crystal. Its own atoms' chemical potentials are on average 0.06 eV higher than those that are used, and one element's may be many times that, which could shift a limit either way.", "p-type limit: 2.24 eV, counted from the valence-band top into the gap. With the Fermi level there, Si on Al (+) costs nothing. This is with chemical potentials, counted from the elements at 0 K, of −5.65 eV for Ca, −6.62 eV for Al, −7.62 eV for Si and −1.10 eV for O, in equilibrium with O₂ gas at 1000 K and 1 bar, solid Al₂O₃ from the Materials Project, solid Ca₃Al₂Si₃O₁₂ from the Materials Project and solid Ca₂Al₂SiO₇ from the Materials Project.", "In that growth, with the Fermi level at the valence-band top, the formation energies, in the order in which the donors would pin it, are −2.24 eV for Si on Al (+), −2.18 eV for the O vacancy (2+), −1.53 eV for interstitial Al (3+), −1.52 eV for Ca on O (4+), −1.30 eV for interstitial Si (4+), −0.25 eV for Al on O (5+), 1.28 eV for Si on O (6+), 0.67 eV for interstitial Ca (3+, spin 1/2), 0.67 eV for interstitial Ca (2+), 1.56 eV for Al on O (4+, spin 1/2), 1.86 eV for Ca on O (3+, spin 1/2), 3.44 eV for Si on O (5+, spin 1/2), 1.40 eV for Si on Ca (2+), 0.85 eV for Al on Ca (+), 4.02 eV for Si on O (4+), 3.09 eV for interstitial Si (3+, spin 1/2), 4.56 eV for Al on O (3+), 1.68 eV for the O vacancy (+, spin 1/2), 6.54 eV for Si on O (3+, spin 1/2), 4.45 eV for O on Al (2+, spin 1/2), 6.46 eV for Ca on O (2+), 7.56 eV for Al on O (2+, spin 1/2), 9.30 eV for Si on O (2+), 4.72 eV for Si on Ca (+, spin 1/2), 5.09 eV for O on Ca (+, spin 1/2), 5.83 eV for O on Al (+), 5.97 eV for O on Si (+, spin 1/2), 6.50 eV for interstitial Ca (+, spin 1/2), 11.09 eV for Al on O (+), 11.87 eV for Ca on O (+, spin 1/2) and 13.99 eV for Si on O (+, spin 1/2). For a lower form of Ca on O (2+) and a lower form of Si on O (6+) there is only a rough estimate from PBEsol, by which each would pin the Fermi level later. Si on Al (+) has 4 O at 1.62 to 1.67 Å, where Al had 4 O at 1.73 to 1.78 Å.", "n-type limit: 2.21 eV, counted from the conduction-band bottom into the gap. With the Fermi level there, Al on Si (−) costs nothing. This is with chemical potentials, counted from the elements at 0 K, of −2.90 eV for Ca, −1.44 eV for Al, 0.00 eV for Si and −4.56 eV for O, in equilibrium with elemental Si, solid Al₂O₃ from the Materials Project, solid Ca₃Al₂Si₃O₁₂ from the Materials Project and solid Al₂SiO₅ from the Materials Project.", "In that growth, with the Fermi level at the conduction-band bottom, the formation energies, in the order in which the acceptors would pin it, are −2.21 eV for Al on Si (−), −2.78 eV for the Ca vacancy (2−), −1.95 eV for the Al vacancy (3−), −1.05 eV for interstitial O (2−), −2.03 eV for the Si vacancy (4−), −1.75 eV for O on Ca (4−), −0.33 eV for Ca on Al (−), −1.54 eV for O on Al (5−), 0.52 eV for O on Si (6−), 0.78 eV for O on Al (4−, spin 1/2), 0.66 eV for the Si vacancy (3−, spin 1/2), 0.77 eV for O on Ca (3−, spin 1/2), 2.68 eV for O on Si (5−, spin 1/2), 3.57 eV for O on Si (4−), 1.94 eV for the Al vacancy (2−, spin 1/2), 4.05 eV for Si on O (4−), 3.10 eV for O on Al (3−), 2.42 eV for Si on O (2−), 4.69 eV for Si on O (3−, spin 1/2), 3.53 eV for O on Ca (2−), 5.36 eV for O on Si (3−, spin 1/2), 1.98 eV for the Ca vacancy (−, spin 1/2), 6.19 eV for Al on O (3−), 2.08 eV for interstitial O (−, spin 1/2), 10.83 eV for Ca on O (5−, spin 1/2), 9.77 eV for Ca on O (4−), 8.14 eV for Ca on O (3−, spin 1/2), 6.62 eV for Al on O (2−, spin 1/2), 7.06 eV for O on Al (2−, spin 1/2), 4.12 eV for Si on O (−, spin 1/2), 8.47 eV for Ca on O (2−), 8.68 eV for O on Si (2−, spin 1), 7.07 eV for Al on O (−), 8.24 eV for O on Ca (−, spin 1/2), 8.57 eV for Ca on O (−, spin 1/2), 11.02 eV for O on Al (−) and 13.23 eV for O on Si (−, spin 1/2). Where a defect costs more at a greater charge, by these energies it never takes that charge with the Fermi level in the gap. For a lower form of Ca on O (4−) there is only a rough estimate from PBEsol, by which it would pin the Fermi level later. Al on Si (−) has 4 O at 1.71 to 1.77 Å, where Si had 4 O at 1.60 to 1.66 Å.", "HSE06 often falls short in a gap this wide. DD-RSH-CAM, a hybrid whose exact exchange follows the crystal's screening in r²SCAN, puts the band edges 8.7 eV apart, by our DFT code and without spin–orbit coupling. In oxides that is often 0.5 eV or more too wide. With its edges in place of HSE06's, the same defects would give a p-type limit of 3.74 eV and an n-type limit of 2.78 eV. In our tests on four oxides and nitrides, published n-type limits lay within about 0.2 eV of DD-RSH-CAM's, and three p-type ones between the two hybrids'.", "Interstitial Al (4+), O on Ca (2+), O on Al (3+) and O on Si (2+) are left out, since each doesn't hold that charge here, and takes electrons from the valence band or from distant atoms. Whether a defect holds a charge was tested only in PBEsol or r²SCAN, so a state that is left out might be held with the Fermi level between r²SCAN's band edge and HSE06's. One of the runs for Si on O (4+) gave no usable energy, so a cheaper form may have been missed.", "The remaining notes are on the crystal's structure and ground state.", "Another structure of this formula, one from the Materials Project in space group C2, lies 36 meV per atom below the crystal."]}, "run_times": {"this_property": ["Our DFT code, r²SCAN single point (20 atoms, 45 k-points): 17 s on 4 vCPUs (Intel Xeon).", "Our DFT code, HSE06 single point with band energies (20 atoms, 30 k-points, bands at 1 k-point): 30 s on 16 vCPUs (AMD EPYC).", "Our DFT code, r²SCAN single point with band energies (20 atoms, 90 k-points, bands at 4 k-points): 17 s on 4 vCPUs (Intel Xeon).", "Our DFT code, r²SCAN DFPT Γ-point phonons, permittivity and Born charges with their ground state (20 atoms, 45 k-points, further k-points of its own for the field's response): 30 s on 16 vCPUs (AMD EPYC).", "pydefect, finite-size charge corrections, 244 runs: 1 to 5 s each on 4 vCPUs, summing to 9.3 min.", "Our DFT code, r²SCAN DFPT permittivity and Born charges with their ground state (20 atoms, 45 k-points, further k-points of its own for the field's response): 16 s on 16 vCPUs (AMD EPYC).", "Our DFT code, RPA@r²SCAN dielectric matrix at one q-point with its ground state (20 atoms, 3 k-points, 878 empty bands, 150 eV screening cutoff): 14 s on 16 vCPUs (AMD EPYC).", "Our DFT code, DD-RSH-CAM single point (20 atoms, 30 k-points): 54 s on 16 vCPUs (Intel Xeon).", "Our DFT code, DD-RSH-CAM's screened stand-in single point with band energies (20 atoms, 30 k-points, bands at 1 k-point): 2.3 min on 16 vCPUs (Intel Xeon).", "Its runs, timed or not, include those on the perfect crystal, and any on an element, but not those behind its hull of competing phases."]}}